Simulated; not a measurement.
{"material": "A free film of wurtzite (P6₃mc) ZnO with (10-10) faces, 6 layers of cations thick, in a 2×1 cell, at its crystal's own lattice, bare, doped with 1 × (1 In for Zn and 1 N for O) in the cell", "series": ["A free film of wurtzite (P6₃mc) ZnO with (10-10) faces, 6 layers of cations thick, in a 2×1 cell, at its crystal's own lattice, bare, doped with 1 × (a dopant's neutral group) in the cell. What changes is the dopant."], "method": "Plane-wave PAW DFT in VASP 6.6.1, with static nuclei and a 600 eV cutoff, on a neutral periodic film of Zn23InO23N with 14 Å of vacuum and a dipole correction. It was cut from the crystal's r²SCAN+rVV10 structure (indexed on a cell of 3.231, 3.231 and 5.200 Å at 90.0°, 90.0° and 120.0°), with a face of 6.461 × 5.200 Å at 90.0°. Energies are on a 3×2 k-mesh that is shifted off Γ. Levels are on a 3×4 one with Γ, which can miss a band's edge, and so are HSE06's energies, as differences from r²SCAN+rVV10's. One-shot HSE06 is HSE06's energy and levels on r²SCAN+rVV10's orbitals, without self-consistency. There is no vibrational energy, substrate or electrode. The cell has 24 cation sites, 4 in each layer, so the dopants aren't dilute. At each depth the learned potential PET-MAD, with an electrostatic term of ours, searched their sites and surroundings, from the undoped film's r²SCAN+rVV10 structure. The dopants stay in the named layers of cations, or for an anion beside them, and anything that only balances their charge may lie about a layer further. The middle is only 2 layers under a face's, so it isn't the bulk. It is both central layers, which dopants may share, so the sign of the vacuum's step there can depend on which the search took. r²SCAN+rVV10 relaxed the lowest few, with every atom free and steps from PET-MAD, and the other functionals' values are single points on the lowest that keeps the phase, or failing that the lowest. For the solution energy the undoped film takes up 1 cation of bixbyite In2O3 and 1 NH3 and gives off 1 cation of wurtzite ZnO and 1.5 H2O, with molecules as free ones at 0 K. By our own mark, a doped film keeps its phase if the bonds of the half of its cations that lie furthest from the dopants are, as vectors, within 0.16 Å of the undoped film's on average.", "known_errors": ["r²SCAN+rVV10's segregation energies, against 4 estimated from annealed surfaces (Y in ZrO2 and Al2O3, Ca in MgO and Mg in Al2O3): 143% off on average (our mark is 50%), and 3 are too large in size; 4 of 4 have the right sign. This missed our marks. Their trends across dopants, and the solution energies, are unchecked.", "The crystals' ionisation energies in HSE06, one-shot or self-consistent, against 9 from photoemission on oxides and GaN: 7% off on average (our mark is 10%), and 3 are too large in size; the changes between them are 71% off (mark 50%), and 24 of 27 go the right way. This missed our marks.", "A search with twice the effort, from another seed, found a lower form, by over 0.05 eV a cell, in 3 of 35 of the dopants' depths that keep their phase. The largest gain was 1.05 eV a cell, or 70% of their mean solution energy.", "In PBEsol, Quantum ESPRESSO's energies for each area differ from VASP's by 1.1% on average, in 82 of our bare films.", "On average over the 27 of our bare ZnO films that had both, one-shot HSE06 differs from self-consistent HSE06 by 0.4% in the energy for each area, +0.32 eV (+5.0%) in the ionisation energy and +0.09 eV (+3.4%) in the gap.", "A dopant's own empty level may be further off. One-shot gaps are wider than self-consistent ones by 10% in TiO2, 32% in CeO2, and within 5% of them in our other compounds that had both.", "A doped film often has several nearly tied forms, and which is lowest can change the vacuum's step by 1 eV, or as much as its whole size."], "thickness_at_the_crystal's_density_nm": 1.68, "segregation_energy_eV_per_In": {"about": "The film's energy with the dopants there, over that with them in its middle.", "in the top layer": {"r²SCAN+rVV10": -0.521, "r²SCAN": -0.529, "PBEsol": -0.484, "LDA": -0.531, "one-shot HSE06": -0.567, "methods_agree_on_the_sign": "yes"}, "in the second layer": {"r²SCAN+rVV10": -0.115, "r²SCAN": -0.115, "PBEsol": -0.114, "LDA": -0.138, "one-shot HSE06": -0.123, "methods_agree_on_the_sign": "yes"}}, "about_the_edges": "Against the vacuum beside each face. The film's own edges are its last filled and first empty levels, wherever in the film they lie.", "the_undoped_film's_own_edges_eV": {"r²SCAN+rVV10": {"top": {"ionisation_energy": 5.91, "electron_affinity": 4.8}, "bottom": {"ionisation_energy": 5.92, "electron_affinity": 4.81}, "gap": 1.11}, "one-shot HSE06": {"top": {"ionisation_energy": 6.99, "electron_affinity": 4.53}, "bottom": {"ionisation_energy": 7.01, "electron_affinity": 4.54}, "gap": 2.46}}, "about_the_sites": "Coordinations are Hoppe's effective ones, with their weighted bond lengths, and charges are Bader's.", "with_the_dopants": {"in the top layer": {"search": "PET-MAD relaxed 573 starts, of which 0 left the phase, and r²SCAN+rVV10 relaxed 2. Of PET-MAD's starts, 1 came from the forms that like dopants or hosts take. The others ended +0.30 eV from this one.", "r²SCAN+rVV10_change_in_the_bonds_far_from_them_A": 0.0, "that_change_in_each_layer_from_the_top_A": [0.12, 0.05, 0.01, 0.0, 0.0, 0.0], "solution_energy_eV_per_In": {"r²SCAN+rVV10": 1.684, "r²SCAN": 1.644, "PBEsol": 1.323, "LDA": 1.465, "one-shot HSE06": 1.415, "methods_agree_on_the_sign": "yes"}, "change_from_the_undoped_film_in_the_top's_vacuum_over_the_bottom's_eV": {"r²SCAN+rVV10": -0.07, "r²SCAN": -0.07, "PBEsol": -0.06, "LDA": -0.07}, "the_film's_own_edges_eV": {"r²SCAN+rVV10": {"top": {"ionisation_energy": 5.82, "electron_affinity": 4.76}, "bottom": {"ionisation_energy": 5.9, "electron_affinity": 4.84}, "gap": 1.06}, "one-shot HSE06": {"top": {"ionisation_energy": 6.76, "electron_affinity": 4.49}, "bottom": {"ionisation_energy": 6.84, "electron_affinity": 4.57}, "gap": 2.27}}, "r²SCAN+rVV10_sites": [{"what": "In", "depth_under_the_top_layer_A": 0.23, "coordination": 3.9, "bond_A": 2.067, "bader_charge_e": 1.74}, {"what": "N", "depth_under_the_top_layer_A": 0.38, "distances_to_those_before_A": [2.06], "as": "1 N on 4 cations at 1.95 Å, -1.50 e"}]}, "in the second layer": {"search": "PET-MAD relaxed 572 starts, of which 1 left the phase, and r²SCAN+rVV10 relaxed 3. The others ended +0.15 and +0.29 eV from this one.", "r²SCAN+rVV10_change_in_the_bonds_far_from_them_A": 0.01, "that_change_in_each_layer_from_the_top_A": [0.07, 0.1, 0.06, 0.01, 0.01, 0.0], "solution_energy_eV_per_In": {"r²SCAN+rVV10": 2.089, "r²SCAN": 2.059, "PBEsol": 1.693, "LDA": 1.858, "one-shot HSE06": 1.86, "methods_agree_on_the_sign": "yes"}, "change_from_the_undoped_film_in_the_top's_vacuum_over_the_bottom's_eV": {"r²SCAN+rVV10": 0.0, "r²SCAN": 0.0, "PBEsol": -0.01, "LDA": -0.01}, "the_film's_own_edges_eV": {"r²SCAN+rVV10": {"top": {"ionisation_energy": 5.81, "electron_affinity": 4.86}, "bottom": {"ionisation_energy": 5.82, "electron_affinity": 4.87}, "gap": 0.95}, "one-shot HSE06": {"top": {"ionisation_energy": 6.77, "electron_affinity": 4.62}, "bottom": {"ionisation_energy": 6.78, "electron_affinity": 4.63}, "gap": 2.16}}, "r²SCAN+rVV10_sites": [{"what": "In", "depth_under_the_top_layer_A": 3.19, "coordination": 4.0, "bond_A": 2.089, "bader_charge_e": 1.72}, {"what": "N", "depth_under_the_top_layer_A": 3.25, "distances_to_those_before_A": [2.08], "as": "1 N on 4 cations at 1.97 Å, -1.50 e"}]}, "in the middle": {"search": "PET-MAD relaxed 573 starts, of which 1 left the phase, and r²SCAN+rVV10 relaxed 3. Of PET-MAD's starts, 1 came from the forms that like dopants or hosts take. The others ended +0.06 and +0.16 eV from this one.", "r²SCAN+rVV10_change_in_the_bonds_far_from_them_A": 0.02, "that_change_in_each_layer_from_the_top_A": [0.01, 0.01, 0.07, 0.1, 0.03, 0.02], "solution_energy_eV_per_In": {"r²SCAN+rVV10": 2.205, "r²SCAN": 2.174, "PBEsol": 1.807, "LDA": 1.996, "one-shot HSE06": 1.982, "methods_agree_on_the_sign": "yes"}, "change_from_the_undoped_film_in_the_top's_vacuum_over_the_bottom's_eV": {"r²SCAN+rVV10": 0.01, "r²SCAN": 0.01, "PBEsol": 0.01, "LDA": 0.01}, "the_film's_own_edges_eV": {"r²SCAN+rVV10": {"top": {"ionisation_energy": 5.8, "electron_affinity": 4.89}, "bottom": {"ionisation_energy": 5.81, "electron_affinity": 4.89}, "gap": 0.91}, "one-shot HSE06": {"top": {"ionisation_energy": 6.73, "electron_affinity": 4.65}, "bottom": {"ionisation_energy": 6.73, "electron_affinity": 4.66}, "gap": 2.07}}, "r²SCAN+rVV10_sites": [{"what": "In", "depth_under_the_top_layer_A": 7.9, "coordination": 4.0, "bond_A": 2.09, "bader_charge_e": 1.72}, {"what": "N", "depth_under_the_top_layer_A": 7.87, "distances_to_those_before_A": [2.08], "as": "1 N on 4 cations at 1.97 Å, -1.50 e"}]}}, "r²SCAN+rVV10_structure_with_the_dopants_in_the_top_layer": {"cell_A": [[6.461, 0.0, 0.0], [0.0, 5.2, 0.0], [0.0, 0.0, 29.1]], "fractional_positions": {"O": "0.4827 0.8690 0.7592; 0.0141 0.8690 0.7592; 0.2485 0.3705 0.7213; 0.2490 0.8749 0.6593; 0.7490 0.8722 0.6576; 0.9995 0.3737 0.6246; 0.4982 0.3737 0.6246; 0.0008 0.8752 0.5617; 0.5000 0.8752 0.5617; 0.7501 0.3753 0.5287; 0.2501 0.3756 0.5286; 0.7520 0.8757 0.4656; 0.2520 0.8757 0.4655; 0.5019 0.3762 0.4325; 0.0018 0.3762 0.4325; 0.5034 0.8751 0.3697; 0.0033 0.8751 0.3697; 0.2532 0.3770 0.3361; 0.7532 0.3770 0.3361; 0.2538 0.8767 0.2737; 0.7538 0.8767 0.2737; 0.5037 0.3829 0.2408; 0.0038 0.3829 0.2408", "Zn": "0.0010 0.5159 0.7461; 0.4961 0.5159 0.7461; 0.2484 0.9945 0.7255; 0.7489 0.4857 0.6581; 0.2489 0.4954 0.6561; 0.0012 0.9936 0.6259; 0.4967 0.9936 0.6259; 0.5004 0.4954 0.5607; 0.0000 0.4954 0.5607; 0.7504 0.9957 0.5298; 0.2504 0.9961 0.5296; 0.7519 0.4958 0.4645; 0.2519 0.4958 0.4644; 0.5022 0.9971 0.4339; 0.0018 0.9971 0.4339; 0.0032 0.4943 0.3678; 0.5033 0.4943 0.3678; 0.2534 0.0000 0.3394; 0.7534 0.0000 0.3393; 0.2538 0.4983 0.2691; 0.7538 0.4983 0.2690; 0.0039 0.0343 0.2525; 0.5039 0.0344 0.2525", "In": "0.7484 0.9938 0.7285", "N": "0.7485 0.3885 0.7235"}}, "run_times": ["a crystal's r²SCAN+rVV10 relaxation in VASP, with steps from PET-MAD (4 atoms): 283 s on 8 vCPUs (AMD EPYC).", "a search of the faces with the learned potential PET-MAD, 4 runs (24 to 48 atoms): 106 to 250 s each on 16 vCPUs (AMD EPYC, Intel Xeon).", "a film's r²SCAN+rVV10 relaxation in VASP, with steps from PET-MAD, 3 runs (24 to 48 atoms): 346 to 1,386 s each on 16 vCPUs (Intel Xeon).", "a film's r²SCAN+rVV10 relaxation in VASP, with steps from PET-MAD, 9 runs (48 atoms): 555 to 1,885 s each on 32 vCPUs (AMD EPYC, Intel Xeon).", "a search of the dopants' sites with the learned potential PET-MAD, 12 runs (48 atoms): 63 to 119 s each on 32 vCPUs (AMD EPYC, Intel Xeon).", "a search of the dopants' sites with the learned potential PET-MAD, 2 runs (48 atoms): 16 s each on 8 vCPUs (AMD EPYC).", "a film's single points in VASP, in r²SCAN+rVV10, r²SCAN, PBEsol and the LDA, with Bader's charges by critic2, 4 runs (48 atoms): 1,267 to 1,670 s each on 32 vCPUs (AMD EPYC, Intel Xeon).", "a film's one-shot HSE06 single point in VASP, after one in r²SCAN+rVV10, 4 runs (48 atoms): 2,431 to 2,672 s each on 16 vCPUs (AMD EPYC, Intel Xeon).", "a crystal's single points in VASP, in r²SCAN+rVV10, r²SCAN, PBEsol and the LDA, with Bader's charges by critic2, 2 runs (4 to 8 atoms): 258 to 281 s each on 8 vCPUs (AMD EPYC, Intel Xeon).", "a crystal's one-shot HSE06 single point in VASP, after one in r²SCAN+rVV10 (8 atoms): 327 s on 16 vCPUs (AMD EPYC).", "a crystal's r²SCAN+rVV10 relaxation in VASP, with steps from PET-MAD (40 atoms): 3,182 s on 32 vCPUs (AMD EPYC).", "a crystal's single points in VASP, in r²SCAN+rVV10, r²SCAN, PBEsol and the LDA, with Bader's charges by critic2 (40 atoms): 2,667 s on 32 vCPUs (AMD EPYC).", "a crystal's one-shot HSE06 single point in VASP, after one in r²SCAN+rVV10 (40 atoms): 2,011 s on 32 vCPUs (AMD EPYC).", "a crystal's one-shot HSE06 single point in VASP, after one in r²SCAN+rVV10 (4 atoms): 370 s on 8 vCPUs (AMD EPYC).", "a molecule's r²SCAN+rVV10 relaxation in VASP, and its single points in the other functionals, 2 runs (3 to 4 atoms): 344 to 457 s each on 16 vCPUs (AMD EPYC, Intel Xeon)."]}